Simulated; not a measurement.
{"formula": "TlSrSeI", "space_group": "R3m", "property": "electric field gradients and quadrupole couplings", "method": {"name": "r²SCAN+rVV10", "program": "dft", "known_error": "In our tests on 74 crystals, 83 quadrupole couplings of various elements lay typically 10% from the measured ones, and within 25% four times in five, though small ones can be far off."}, "notes": ["The gradients are for atoms at rest. Vzz is the tensor's principal value of largest size. A coupling is the size of eQVzz/h, for the isotope's tabulated quadrupole moment Q (Stone, IAEA, INDC(NDS)-0833, 2021).", "Spin–orbit coupling is left out, which can move the gradients at and beside Tl and I. In our tests it moved some heavy elements' by next to nothing, and Bi's in Bi₂Se₃ by over half.", "We haven't compared a gradient at Tl with measurement, so the known error doesn't cover it.", "The remaining notes are on the crystal's structure and ground state.", "Without spin–orbit coupling, the gap in r²SCAN+rVV10 of a halide of Tl or Pb is typically about 10% too narrow.", "With spin–orbit coupling a gap in r²SCAN+rVV10 is usually too narrow, so it needn't be nearer the real one than the gap without."], "structure": {"cell": {"a": 4.498, "c": 24.977}, "sites": [["Tl", "3a", 0, 0, 0], ["Sr", "3a", 0, 0, 0.1963], ["Se", "3a", 0, 0, 0.5935], ["I", "3a", 0, 0, 0.7792]], "relaxed_in": "r²SCAN+rVV10", "starting_structure": "a calculated one from the Alexandria database"}, "values": {"sites": {"Tl": {"Vzz_1e21_V_per_m2": -4.15, "asymmetry": 0.0}, "Sr": {"Vzz_1e21_V_per_m2": 0.8, "asymmetry": 0.0, "isotope": "87Sr", "quadrupole_coupling_size_MHz": 5.89, "highest_NQR_line_MHz": 0.981}, "Se": {"Vzz_1e21_V_per_m2": -0.015, "asymmetry": 0.0}, "I": {"Vzz_1e21_V_per_m2": 5.03, "asymmetry": 0.0, "Vzz_axis": "along c", "isotope": "127I", "quadrupole_coupling_size_MHz": 83.6, "highest_NQR_line_MHz": 25.1}}}, "ground_state": {"method": "r²SCAN+rVV10", "program": "dft", "energy_above_hull_meV_per_atom": 66, "magnetic_order": "none"}, "notes_on_the_results": {"notes": ["By Löwdin's projections, I's p orbital along the axis of Vzz holds 1.74 electrons, and the two across it 1.78 each on average. These counts move charge from anions to cations, so they compare only between sites with like neighbours, and to about 0.03 electron. In our tests an imbalance of under 0.2 electron followed the gradient poorly."]}, "run_times": {"this_property": ["r²SCAN+rVV10 single point with electric field gradients (4 atoms, 338 k-points): 12 s on 4 vCPUs (AMD EPYC).", "r²SCAN+rVV10 single point (4 atoms, 338 k-points): 14 s on 4 vCPUs (AMD EPYC).", "Together these used 1.7 vCPU-minutes."]}}